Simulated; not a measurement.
{"formula": "Ni3S4", "space_group": "Fd-3m", "property": "magnetic moments under pressure", "method": {"name": "r²SCAN, from cells of slightly less and more volume with the shape and atoms relaxed, at 0 K", "program": "dft", "known_error": "In our tests of r²SCAN on three strongly magnetic metals, the net moment's fall with pressure was within 12% of the measured one in two of them, but three times too small in YFe₂, and in 29 crystals whose d ln m/d ln V was 1 or more, another meta-GGA found no magnetic order in half, and typically differed by a factor of two in the rest."}, "notes": ["The remaining notes are on the crystal's structure and ground state.", "Without a U, r²SCAN can turn an insulating sulfide or selenide with moments into a metal, as r²SCAN did GaV₄S₈ in our tests, though most such metals had no gap in HSE06 either."], "caution": "The crystal's structure or ground state is in some doubt; see the notes after the results.", "structure": {"origin_choice": 2, "cell": {"a": 9.42}, "sites": [["Ni", "8a", 0.125, 0.125, 0.125], ["Ni", "16d", 0.5, 0.5, 0.5], ["S", "32e", 0.2582, 0.2582, 0.2582]], "relaxed_in": "r²SCAN", "starting_structure": "a measured one from the Crystallography Open Database"}, "values": {"log_moment_slope_with_log_volume": 11.8, "hydrostatic_bulk_modulus_GPa": 99.0}, "ground_state": {"method": "r²SCAN", "program": "dft", "energy_above_hull_meV_per_atom": 0, "magnetic_order": "ferrimagnetic"}, "notes_on_the_results": {"notes": ["With 2% less and more volume (steps of 0.02 in ln V), and the shape and atoms relaxed, in the same magnetic order, the pressure changes by +2.13 and −1.83 GPa, which is a bulk modulus of 99.0 GPa.", "The integral of the spin density's size, which is 0.23 μB per atom, changes by −23.51% when squeezed and by +23.63% when stretched, so d ln m/d ln V is 11.78. The net moment changes by +0.033 and −0.070 μB per formula unit.", "The remaining notes are on the crystal's structure and ground state.", "DFT often gives a metal weak moments that the real one lacks, so this one's may not be real."]}, "run_times": {"this_property": ["r²SCAN relaxation in a fixed cell, 4 runs (14 atoms, 432 k-points, spin-polarised, 3 steps): 12 to 19 s each on 16 vCPUs (AMD EPYC), summing to 62 s."]}}